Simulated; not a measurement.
{"material": "amorphous SiO₂/largely crystalline HfO₂ with an oxide layer of 75% Mg and 25% Ca", "family": "dipole layers between amorphous silica and largely crystalline hafnia", "design": {"dopant": "Mg", "codopant": "Ca", "share": 25}, "added_cations_1e14_per_cm2": {"Ca": 1.81, "Mg": 5.44}, "method": "Learned potentials made this structure. NEP89 quenched the two films, and PET-MAD relaxed them, and then, with every mass set to 25 u, melted the middle of the stack at 5000 K, held it at 3200 K for 4.5 ps, cooled it to 1400 K in 9 ps and then to 100 K, and relaxed it. r²SCAN at 500 eV (PAW, Γ point, dipole correction) then relaxed it for up to 12 steps, towards 0.12 eV/Å. Atoms tagged 0 stayed where the potentials put them, and those tagged 2 moved as one body. The undoped stacks' and crystalline oxides' values were calculated beforehand in the DFT code, with the same PAW files. A threshold shift is the vacuum step of a blank, which is the same stack with a layer of HfO₂, less this stack's.", "check_against_measurements": "This method missed its check: for six elements, differences between mean shifts were 0.32 V off, where 0.25 was allowed and predicting no change gives 0.44. That supports a large change's direction, and not its size. The other quantities are unchecked. No measured shift was compared for Ca.", "limits": "There is no silicon channel, gate metal or fixed charge, and the layer was put at the interface by hand. The potentials have no explicit long-range electrostatics. PET-MAD's energies favour large dipoles more than r²SCAN's do, so it probably exaggerates differences between layers. The slab's free faces can set its gap. The melt's height is fixed by an assumed volume for each oxide, which the added thickness mostly repeats.", "note": "This is one small glass. Its step scatters from glass to glass by 0.6 to 1.2 V, depending on the layer, so only the mean of many is a prediction. A state's shares are as the DFT code divides it among the atoms, and another division would give other shares.", "zero_of_the_shifts": "The blank only adds HfO₂ to HfO₂, which should shift nothing, yet its vacuum step lies 0.26 ± 0.05 V from that of the stack with no layer, for an unknown cause. So the zero of these shifts is unsure by about that much, and those from the blank were mostly more negative than the measured ones.", "threshold_shift_of_all_cells_V": {"mean": -0.391, "standard_error": 0.074, "cells": 128, "mean_from_the_stack_with_no_layer": -0.126}, "r2SCAN": {"vacuum_step_hafnia_less_silica_eV": 0.042, "slab_gap_eV": 3.789, "highest_filled_state_shares": {"Si": 0.0, "O": 0.95, "Hf": 0.05, "Mg": 0.0, "Ca": 0.0}, "lowest_empty_state_shares": {"Si": 0.11, "O": 0.58, "Hf": 0.22, "Mg": 0.06, "Ca": 0.03}, "threshold_shift_V": -1.669, "largest_force_left_eV_per_angstrom": 0.104, "dopants": {"Ca": {"effective_coordination_number": 4.52, "oxygen_bond_angstrom": 2.326, "share_of_its_oxygens_on_Si": 0.6, "share_of_its_oxygens_on_Hf": 0.5}, "Mg": {"effective_coordination_number": 4.52, "oxygen_bond_angstrom": 2.059, "share_of_its_oxygens_on_Si": 0.6, "share_of_its_oxygens_on_Hf": 0.56}}, "Si_O_Si_bridges": 39, "oxygens_on_one_Si": 18, "O_O_bonds": 0}, "structure_from_the_learned_potentials": {"cell_angstrom": [10.5, 10.5, 28.0], "elements": "Si Si O O Si O O Si O Si Si Si O O O O Si Si O O O O Si O O O O O Si O Si O O O O O Si O Si O Si O O O O O O O O O Si O Si Si Si Si O Si O O O O O Si Si O O O O O O Si O O O O O O Hf O O O O O Hf O O Hf O Hf O O Hf O O O Hf Hf O Hf Hf O O Hf O O O O Hf Hf O Hf Hf Hf O O O O Hf O O O O O O O Hf O Hf Hf O O Hf O O O O Hf Hf Hf O Hf O O O Mg Mg Mg Mg Mg O O O O Ca Mg Ca O O O", "tags": "1001111011100101110100101010010110101001110001111110100011100001001110101122122121122222211111211212222112122221212111122211111121222121212111221111111111111111", "positions_angstrom": [[5.271, 4.928, 10.977], [10.06, 7.42, 6.284], [2.42, 7.739, 7.422], [3.585, 7.919, 9.707], [0.121, 5.388, 13.332], [8.542, 3.927, 10.399], [9.0, 6.177, 9.286], [6.4, 3.985, 6.83], [5.573, 10.018, 10.353], [9.313, 1.658, 15.442], [5.212, 9.934, 11.921], [7.18, 6.887, 5.977], [9.618, 8.591, 7.335], [4.318, 0.753, 12.299], [2.889, 2.609, 8.346], [0.33, 9.51, 9.713], [10.142, 3.725, 10.777], [7.861, 5.118, 9.367], [6.654, 5.325, 5.887], [8.636, 8.719, 14.354], [2.307, 5.9, 5.626], [6.117, 7.909, 5.247], [3.484, 7.509, 11.293], [0.992, 3.598, 6.82], [4.241, 4.169, 9.959], [8.722, 7.001, 5.418], [9.923, 2.452, 11.79], [6.251, 1.048, 8.394], [8.091, 9.01, 7.7], [4.369, 8.586, 12.134], [3.432, 8.661, 8.272], [2.265, 0.334, 10.702], [5.539, 0.54, 15.792], [0.709, 1.144, 8.268], [6.465, 5.578, 10.069], [4.889, 4.062, 7.4], [8.606, 7.671, 13.059], [2.571, 5.163, 8.101], [4.986, 8.916, 5.872], [10.41, 0.006, 12.501], [1.496, 0.013, 9.26], [0.204, 4.948, 11.703], [0.806, 8.001, 5.38], [0.138, 6.085, 7.044], [6.625, 2.439, 6.249], [6.47, 9.91, 12.89], [7.707, 1.06, 10.737], [4.346, 6.128, 11.641], [10.006, 0.394, 16.35], [8.874, 8.348, 11.639], [2.876, 5.611, 14.95], [2.778, 10.134, 8.265], [0.28, 1.528, 12.858], [1.266, 2.675, 8.155], [3.678, 4.028, 8.466], [6.469, 0.862, 6.769], [1.937, 7.566, 11.718], [2.708, 0.548, 12.272], [10.463, 1.973, 14.362], [7.447, 4.266, 8.029], [7.717, 10.283, 6.713], [4.834, 8.659, 7.478], [3.55, 8.438, 5.185], [6.823, 0.251, 9.672], [1.484, 5.181, 6.875], [7.299, 7.582, 7.463], [0.551, 3.445, 9.472], [7.909, 9.586, 9.203], [1.61, 5.299, 13.983], [5.354, 0.035, 5.844], [4.224, 4.739, 14.649], [2.321, 7.546, 5.807], [1.865, 1.868, 12.697], [7.323, 6.694, 13.241], [3.638, 4.468, 22.764], [6.084, 7.963, 22.812], [7.98, 1.155, 14.712], [6.403, 6.211, 20.999], [7.52, 0.963, 21.279], [2.219, 2.58, 17.04], [3.682, 6.208, 20.803], [10.396, 8.227, 18.037], [2.591, 7.908, 19.207], [8.937, 9.71, 20.802], [7.521, 4.462, 21.285], [8.891, 7.963, 22.76], [3.637, 0.964, 22.754], [2.272, 7.96, 21.281], [6.078, 0.958, 22.804], [9.354, 6.68, 18.723], [7.808, 1.051, 19.126], [0.882, 8.469, 15.206], [6.412, 0.65, 17.727], [6.012, 7.996, 15.379], [8.885, 0.965, 22.756], [6.835, 2.602, 17.342], [9.623, 8.742, 16.304], [10.185, 6.211, 22.388], [7.694, 9.621, 16.776], [2.272, 4.462, 21.286], [4.937, 9.709, 22.383], [6.402, 2.713, 20.997], [1.157, 9.712, 21.001], [5.767, 6.244, 14.431], [5.531, 9.293, 18.299], [6.082, 4.458, 22.815], [7.669, 7.715, 19.118], [8.931, 2.716, 20.803], [4.934, 6.209, 22.391], [2.268, 0.963, 21.284], [3.682, 2.719, 20.805], [6.564, 7.813, 17.446], [7.523, 7.96, 21.285], [1.085, 1.085, 17.558], [1.153, 6.21, 20.994], [9.936, 5.1, 17.687], [10.142, 6.974, 13.227], [4.544, 3.879, 17.582], [8.626, 2.817, 18.564], [8.889, 4.468, 22.761], [3.685, 9.708, 20.799], [1.152, 2.711, 20.994], [0.077, 2.446, 18.537], [2.521, 10.264, 16.809], [2.39, 4.551, 19.087], [5.378, 6.327, 18.095], [2.78, 8.866, 15.357], [4.654, 1.088, 18.544], [10.184, 9.71, 22.39], [3.402, 6.282, 18.277], [0.834, 7.959, 22.811], [0.828, 0.963, 22.813], [4.934, 2.711, 22.39], [3.598, 8.026, 17.021], [0.832, 4.459, 22.811], [7.708, 4.525, 19.121], [3.641, 7.962, 22.753], [3.554, 9.605, 18.546], [10.183, 2.712, 22.388], [6.88, 9.938, 14.81], [9.171, 2.923, 16.415], [3.501, 2.73, 18.675], [6.408, 9.71, 20.991], [8.931, 6.213, 20.803], [2.444, 9.91, 13.466], [0.835, 8.726, 13.019], [9.269, 10.094, 10.896], [7.448, 2.782, 11.598], [8.794, 4.943, 15.939], [6.286, 4.583, 17.779], [2.253, 0.794, 19.158], [2.396, 5.56, 16.532], [8.47, 7.035, 16.744], [6.706, 5.088, 15.736], [5.336, 2.931, 15.554], [1.093, 4.169, 17.554], [0.085, 7.27, 10.216], [3.533, 7.083, 14.552], [5.95, 3.934, 12.044], [9.522, 4.669, 14.185]]}, "structure_after_r2SCAN": {"cell_angstrom": [10.5, 10.5, 28.0], "elements": "Si Si O O Si O O Si O Si Si Si O O O O Si Si O O O O Si O O O O O Si O Si O O O O O Si O Si O Si O O O O O O O O O Si O Si Si Si Si O Si O O O O O Si Si O O O O O O Si O O O O O O Hf O O O O O Hf O O Hf O Hf O O Hf O O O Hf Hf O Hf Hf O O Hf O O O O Hf Hf O Hf Hf Hf O O O O Hf O O O O O O O Hf O Hf Hf O O Hf O O O O Hf Hf Hf O Hf O O O Mg Mg Mg Mg Mg O O O O Ca Mg Ca O O O", "tags": "1001111011100101110100101010010110101001110001111110100011100001001110101122122121122222211111211212222112122221212111122211111121222121212111221111111111111111", "positions_angstrom": [[5.254, 4.879, 11.008], [10.06, 7.42, 6.284], [2.42, 7.739, 7.422], [3.581, 7.867, 9.677], [-0.163, 5.418, 13.128], [8.46, 3.9, 10.399], [8.937, 6.15, 9.273], [6.4, 3.985, 6.83], [5.501, 9.983, 10.17], [9.135, 1.826, 15.027], [5.172, 9.901, 11.736], [7.18, 6.887, 5.977], [9.618, 8.591, 7.335], [4.34, 0.744, 12.163], [2.889, 2.609, 8.346], [0.352, 9.516, 9.672], [10.078, 3.806, 10.666], [7.802, 5.088, 9.391], [6.654, 5.325, 5.887], [8.458, 8.926, 14.103], [2.307, 5.9, 5.626], [6.117, 7.909, 5.247], [3.422, 7.483, 11.26], [0.992, 3.598, 6.82], [4.188, 4.185, 9.979], [8.722, 7.001, 5.418], [9.989, 2.544, 11.692], [6.251, 1.048, 8.394], [8.091, 9.01, 7.7], [4.328, 8.575, 12.068], [3.432, 8.661, 8.272], [2.266, 0.444, 10.601], [5.47, 1.006, 15.32], [0.709, 1.144, 8.268], [6.402, 5.551, 10.068], [4.889, 4.062, 7.4], [8.453, 7.816, 12.881], [2.571, 5.163, 8.101], [4.986, 8.916, 5.872], [10.451, 0.147, 12.381], [1.495, 0.025, 9.219], [0.121, 5.097, 11.504], [0.806, 8.001, 5.38], [0.138, 6.085, 7.044], [6.625, 2.439, 6.249], [6.526, 9.861, 12.542], [7.682, 1.094, 10.727], [4.358, 6.136, 11.695], [9.721, 0.589, 16.022], [9.047, 8.434, 11.52], [2.563, 5.872, 14.709], [2.778, 10.134, 8.265], [0.364, 1.65, 12.748], [1.266, 2.675, 8.155], [3.678, 4.028, 8.466], [6.469, 0.862, 6.769], [1.864, 7.546, 11.622], [2.725, 0.638, 12.143], [10.531, 2.123, 14.245], [7.447, 4.266, 8.029], [7.717, 10.283, 6.713], [4.834, 8.659, 7.478], [3.55, 8.438, 5.185], [6.819, 0.266, 9.668], [1.484, 5.181, 6.875], [7.299, 7.582, 7.463], [0.512, 3.495, 9.392], [7.918, 9.608, 9.192], [1.256, 5.326, 13.906], [5.354, 0.035, 5.844], [3.892, 5.033, 14.339], [2.321, 7.546, 5.807], [1.954, 1.987, 12.597], [7.108, 6.928, 12.913], [3.323, 4.947, 22.35], [5.768, 8.441, 22.397], [7.964, 1.409, 13.989], [6.088, 6.69, 20.585], [7.205, 1.442, 20.865], [1.938, 3.029, 16.6], [3.367, 6.686, 20.389], [10.079, 8.268, 17.705], [2.303, 8.405, 18.787], [8.622, 10.189, 20.388], [7.205, 4.941, 20.871], [8.576, 8.442, 22.346], [3.322, 1.442, 22.34], [1.956, 8.439, 20.867], [5.763, 1.437, 22.39], [8.808, 6.862, 18.291], [7.546, 1.513, 18.709], [0.634, 8.697, 14.977], [6.176, 1.114, 17.323], [5.704, 8.369, 14.935], [8.569, 1.444, 22.342], [6.556, 3.101, 16.97], [9.341, 8.965, 16.048], [9.87, 6.689, 21.974], [7.421, 9.989, 16.395], [1.956, 4.941, 20.871], [4.621, 10.187, 21.969], [6.087, 3.192, 20.583], [0.842, 10.19, 20.587], [5.416, 6.596, 13.984], [5.304, 9.826, 17.981], [5.767, 4.936, 22.401], [7.296, 8.156, 18.711], [8.615, 3.195, 20.389], [4.619, 6.688, 21.977], [1.953, 1.441, 20.869], [3.366, 3.197, 20.39], [6.11, 8.243, 17.078], [7.208, 8.439, 20.87], [0.827, 1.514, 17.09], [0.837, 6.689, 20.58], [9.476, 5.269, 17.163], [9.878, 6.986, 13.259], [4.228, 4.334, 17.195], [8.379, 3.285, 18.143], [8.574, 4.947, 22.347], [3.369, 10.187, 20.384], [0.836, 3.19, 20.58], [-0.192, 2.83, 18.108], [2.254, 10.614, 16.453], [2.063, 4.989, 18.713], [5.107, 6.692, 17.835], [2.527, 9.104, 15.135], [4.377, 1.578, 18.049], [9.868, 10.189, 21.976], [3.14, 6.714, 18.034], [0.518, 8.437, 22.397], [0.512, 1.441, 22.398], [4.618, 3.19, 21.976], [3.605, 8.435, 16.726], [0.516, 4.937, 22.397], [7.44, 5.04, 18.71], [3.325, 8.44, 22.339], [3.325, 10.102, 18.204], [9.867, 3.19, 21.974], [6.717, 10.225, 14.465], [8.812, 3.05, 15.978], [3.188, 3.182, 18.261], [6.092, 10.188, 20.577], [8.615, 6.692, 20.388], [2.379, 9.992, 13.268], [0.662, 8.775, 12.841], [9.29, 10.21, 10.812], [7.59, 2.733, 11.932], [8.366, 5.046, 15.423], [5.98, 5.002, 17.362], [1.969, 1.272, 18.725], [2.106, 6.016, 16.278], [7.993, 7.357, 16.39], [6.354, 5.422, 15.283], [5.063, 3.331, 15.135], [0.794, 4.618, 17.156], [0.07, 7.282, 10.053], [3.17, 7.331, 14.234], [5.919, 3.897, 12.089], [9.133, 4.559, 13.685]]}, "run_times": ["melt and quench of 2 cells with the learned potential PET-MAD, 64 runs (160 atoms): 2,763 to 6,867 s each on 4 vCPUs (AMD EPYC).", "r²SCAN relaxation, 128 runs (160 atoms): 96 to 1,149 s each on 16 vCPUs (AMD EPYC, Intel Xeon).", "HSE06 single point, 4 runs (160 atoms): 396 to 776 s each on 16 vCPUs (AMD EPYC, Intel Xeon)."]}